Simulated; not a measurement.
{"material": "amorphous SiO₂/largely crystalline HfO₂ with an oxide layer of Bi", "family": "dipole layers between amorphous silica and largely crystalline hafnia", "design": {"dopant": "Bi", "codopant": null, "share": 50}, "added_cations_1e14_per_cm2": {"Bi": 7.26}, "method": "Learned potentials made this structure. NEP89 quenched the two films, and PET-MAD relaxed them, and then, with every mass set to 25 u, melted the middle of the stack at 5000 K, held it at 3200 K for 4.5 ps, cooled it to 1400 K in 9 ps and then to 100 K, and relaxed it. r²SCAN at 500 eV (PAW, Γ point, dipole correction) then relaxed it for up to 12 steps, towards 0.12 eV/Å. Atoms tagged 0 stayed where the potentials put them, and those tagged 2 moved as one body. The undoped stacks' and crystalline oxides' values were calculated beforehand in the DFT code, with the same PAW files. A threshold shift is the vacuum step of a blank, which is the same stack with a layer of HfO₂, less this stack's.", "check_against_measurements": "This method missed its check: for six elements, differences between mean shifts were 0.32 V off, where 0.25 was allowed and predicting no change gives 0.44. That supports a large change's direction, and not its size. The other quantities are unchecked. No measured shift was compared for Bi.", "limits": "There is no silicon channel, gate metal or fixed charge, and the layer was put at the interface by hand. The potentials have no explicit long-range electrostatics. PET-MAD's energies favour large dipoles more than r²SCAN's do, so it probably exaggerates differences between layers. The slab's free faces can set its gap. The melt's height is fixed by an assumed volume for each oxide, which the added thickness mostly repeats.", "note": "This is one small glass. Its step scatters from glass to glass by 0.6 to 1.2 V, depending on the layer, so only the mean of many is a prediction. A state's shares are as the DFT code divides it among the atoms, and another division would give other shares.", "zero_of_the_shifts": "The blank only adds HfO₂ to HfO₂, which should shift nothing, yet its vacuum step lies 0.26 ± 0.05 V from that of the stack with no layer, for an unknown cause. So the zero of these shifts is unsure by about that much, and those from the blank were mostly more negative than the measured ones.", "threshold_shift_of_all_cells_V": {"mean": -0.673, "standard_error": 0.064, "cells": 128, "mean_from_the_stack_with_no_layer": -0.408}, "r2SCAN": {"vacuum_step_hafnia_less_silica_eV": -1.306, "slab_gap_eV": 3.36, "highest_filled_state_shares": {"O": 0.79, "Si": 0.01, "Hf": 0.03, "Bi": 0.18}, "lowest_empty_state_shares": {"O": 0.45, "Si": 0.03, "Hf": 0.03, "Bi": 0.49}, "threshold_shift_V": -0.535, "largest_force_left_eV_per_angstrom": 0.611, "dopants": {"Bi": {"effective_coordination_number": 4.24, "oxygen_bond_angstrom": 2.248, "share_of_its_oxygens_on_Si": 0.41, "share_of_its_oxygens_on_Hf": 0.59}}, "Si_O_Si_bridges": 42, "oxygens_on_one_Si": 12, "O_O_bonds": 0}, "structure_from_the_learned_potentials": {"cell_angstrom": [10.5, 10.5, 30.0], "elements": "O Si O Si O O Si Si O Si O Si O O O O Si O O O O Si Si O O O Si O O O O O Si O O O O Si O O O O Si O O Si Si Si O O O Si O O Si O O O O O O Si Si O O O O O Si Si Si Si O Hf O O Hf O O O Hf Hf O O O Hf O Hf O Hf O O Hf O O O O Hf O O O O O Hf Hf O O Hf Hf O O Hf Hf O Hf O O Hf O O O O O O O O Hf O Hf O Hf O O O O O O Hf O O O Hf Hf Hf O O Bi O Bi Bi O O O Bi Bi O Bi Bi O O O Bi O O", "tags": "00111000011111000101011110011001010101110110101111110011011000000000001111222222211212111121222212111111212122222222212111122221112212121111211111111111111111111111", "positions_angstrom": [[10.264, 2.8, 5.542], [2.263, 7.018, 7.086], [3.406, 1.061, 13.011], [9.757, 7.044, 17.246], [4.185, 7.145, 10.676], [3.798, 2.827, 8.331], [10.419, 5.594, 7.582], [8.931, 3.667, 6.051], [3.517, 6.931, 6.083], [4.362, 10.312, 12.47], [4.003, 5.664, 12.799], [4.368, 3.058, 9.839], [6.835, 5.478, 9.848], [4.533, 10.344, 10.822], [2.628, 7.058, 8.667], [5.298, 7.05, 7.907], [6.586, 6.3, 8.499], [2.266, 4.824, 18.958], [7.691, 7.498, 8.564], [8.851, 6.725, 10.819], [1.378, 5.684, 6.903], [10.26, 10.245, 12.838], [7.35, 0.391, 12.207], [9.117, 2.478, 10.008], [0.401, 0.105, 11.34], [4.754, 1.205, 6.39], [3.985, 2.627, 6.727], [5.652, 2.051, 9.847], [9.212, 7.696, 18.705], [5.816, 10.239, 8.36], [1.142, 0.468, 6.172], [3.709, 8.977, 13.06], [9.658, 3.0, 8.612], [7.823, 1.948, 12.533], [2.437, 2.69, 6.178], [2.341, 3.725, 12.978], [10.167, 6.987, 8.358], [4.853, 5.867, 11.439], [4.64, 4.58, 10.401], [7.129, 0.087, 10.636], [7.506, 3.908, 5.264], [1.702, 8.446, 10.639], [5.742, 0.417, 9.856], [3.308, 9.922, 7.482], [8.619, 10.009, 12.698], [5.055, 7.336, 6.32], [0.612, 9.532, 10.087], [9.066, 7.548, 9.411], [5.944, 0.083, 12.988], [0.336, 8.885, 13.423], [9.602, 8.966, 9.902], [2.411, 5.372, 12.686], [1.452, 8.335, 6.578], [1.031, 9.946, 8.579], [2.598, 7.142, 10.273], [3.285, 2.526, 10.916], [5.306, 8.948, 6.096], [1.974, 5.869, 11.161], [6.324, 6.257, 12.075], [5.923, 6.235, 5.454], [10.247, 4.506, 8.764], [1.723, 9.815, 7.157], [6.281, 4.722, 6.026], [6.855, 5.044, 7.515], [4.933, 3.802, 6.098], [8.547, 2.899, 7.434], [9.44, 5.187, 6.361], [0.447, 2.175, 8.027], [0.943, 2.064, 6.457], [4.836, 10.209, 7.055], [3.554, 2.625, 12.53], [7.625, 5.755, 11.225], [2.625, 7.77, 18.942], [9.744, 2.234, 15.391], [0.609, 6.386, 24.672], [0.603, 8.828, 24.734], [9.358, 2.44, 24.311], [2.354, 6.435, 22.713], [4.104, 6.385, 24.67], [2.355, 1.188, 22.729], [2.354, 7.681, 24.302], [4.311, 4.092, 19.126], [0.795, 2.497, 20.09], [9.355, 9.16, 22.92], [4.377, 9.138, 17.258], [5.857, 2.44, 24.311], [4.19, 0.017, 21.081], [5.827, 1.402, 20.575], [0.611, 7.753, 20.596], [2.333, 6.466, 20.508], [5.852, 6.439, 22.713], [2.59, 0.076, 19.064], [0.608, 5.023, 23.195], [2.355, 3.906, 22.914], [7.606, 8.828, 24.736], [0.606, 3.585, 24.73], [7.527, 0.021, 21.019], [9.355, 7.684, 24.304], [7.709, 7.799, 20.786], [0.583, 5.279, 21.027], [3.367, 6.839, 15.94], [3.924, 2.506, 20.389], [8.414, 6.823, 16.309], [9.415, 6.586, 20.601], [4.105, 10.275, 23.212], [0.607, 0.118, 21.09], [9.358, 6.436, 22.717], [0.242, 3.967, 18.71], [7.607, 10.276, 23.214], [5.857, 3.911, 22.916], [7.607, 1.143, 24.688], [2.356, 2.438, 24.312], [0.605, 10.275, 23.212], [9.359, 3.906, 22.912], [7.609, 5.022, 23.193], [0.609, 1.141, 24.688], [4.104, 8.826, 24.732], [9.395, 1.381, 20.544], [4.107, 1.14, 24.687], [7.575, 2.522, 21.01], [5.895, 8.014, 19.029], [9.147, 5.169, 19.147], [4.133, 7.756, 20.907], [5.857, 9.164, 22.924], [7.609, 3.585, 24.726], [5.856, 1.192, 22.729], [5.855, 7.682, 24.302], [4.139, 4.22, 17.136], [7.638, 9.266, 19.35], [5.962, 2.78, 19.002], [4.105, 5.022, 23.195], [2.354, 9.161, 22.921], [7.573, 5.281, 21.132], [9.356, 1.187, 22.731], [9.298, 10.454, 19.18], [7.604, 6.388, 24.666], [6.149, 8.7, 15.343], [2.322, 1.278, 20.632], [4.101, 5.245, 20.936], [5.881, 0.06, 19.01], [4.105, 3.583, 24.728], [7.547, 3.93, 19.59], [4.107, 9.15, 19.414], [5.89, 6.694, 20.632], [0.315, 5.824, 17.405], [7.638, 9.646, 17.226], [2.369, 5.035, 16.343], [1.658, 6.239, 13.814], [6.995, 3.369, 13.983], [2.159, 8.29, 14.445], [9.399, 3.662, 14.188], [10.499, 8.351, 16.577], [5.028, 3.078, 12.991], [5.814, 0.096, 16.658], [8.366, 8.735, 15.384], [8.167, 4.476, 12.014], [0.741, 9.194, 18.943], [5.318, 7.257, 16.753], [9.061, 2.706, 18.969], [7.816, 1.874, 15.493], [0.326, 3.033, 16.905], [9.757, 3.042, 11.94], [5.966, 5.327, 19.102], [10.432, 1.016, 13.873]]}, "structure_after_r2SCAN": {"cell_angstrom": [10.5, 10.5, 30.0], "elements": "O Si O Si O O Si Si O Si O Si O O O O Si O O O O Si Si O O O Si O O O O O Si O O O O Si O O O O Si O O Si Si Si O O O Si O O Si O O O O O O Si Si O O O O O Si Si Si Si O Hf O O Hf O O O Hf Hf O O O Hf O Hf O Hf O O Hf O O O O Hf O O O O O Hf Hf O O Hf Hf O O Hf Hf O Hf O O Hf O O O O O O O O Hf O Hf O Hf O O O O O O Hf O O O Hf Hf Hf O O Bi O Bi Bi O O O Bi Bi O Bi Bi O O O Bi O O", "tags": "00111000011111000101011110011001010101110110101111110011011000000000001111222222211212111121222212111111212122222222212111122221112212121111211111111111111111111111", "positions_angstrom": [[10.264, 2.8, 5.542], [2.263, 7.018, 7.086], [3.34, 0.909, 12.936], [9.746, 6.11, 16.479], [4.202, 7.076, 10.677], [3.798, 2.827, 8.331], [10.419, 5.594, 7.582], [8.931, 3.667, 6.051], [3.517, 6.931, 6.083], [4.262, 10.123, 12.435], [3.889, 5.563, 12.733], [4.388, 2.985, 9.827], [6.827, 5.451, 9.837], [4.504, 10.227, 10.796], [2.628, 7.058, 8.667], [5.298, 7.05, 7.907], [6.586, 6.3, 8.499], [2.346, 4.0, 18.208], [7.691, 7.498, 8.564], [8.81, 6.688, 10.824], [1.378, 5.684, 6.903], [10.211, 10.016, 12.813], [7.29, 0.23, 12.204], [9.129, 2.472, 10.011], [0.375, 0.025, 11.368], [4.754, 1.205, 6.39], [3.985, 2.627, 6.727], [5.66, 1.971, 9.859], [9.182, 6.847, 17.882], [5.816, 10.239, 8.36], [1.142, 0.468, 6.172], [3.625, 8.837, 13.096], [9.658, 3.0, 8.612], [7.713, 1.796, 12.512], [2.437, 2.69, 6.178], [2.287, 3.555, 12.804], [10.167, 6.987, 8.358], [4.838, 5.777, 11.435], [4.654, 4.487, 10.411], [7.091, -0.046, 10.633], [7.506, 3.908, 5.264], [1.721, 8.401, 10.632], [5.716, 0.34, 9.87], [3.308, 9.922, 7.482], [8.548, 9.822, 12.68], [5.055, 7.336, 6.32], [0.627, 9.491, 10.086], [9.059, 7.52, 9.425], [5.879, -0.111, 12.983], [0.258, 8.595, 13.25], [9.618, 8.924, 9.917], [2.325, 5.196, 12.475], [1.452, 8.335, 6.578], [1.031, 9.946, 8.579], [2.62, 7.102, 10.252], [3.284, 2.382, 10.83], [5.306, 8.948, 6.096], [1.986, 5.746, 10.962], [6.307, 6.108, 12.09], [5.923, 6.235, 5.454], [10.247, 4.506, 8.764], [1.723, 9.815, 7.157], [6.281, 4.722, 6.026], [6.855, 5.044, 7.515], [4.933, 3.802, 6.098], [8.547, 2.899, 7.434], [9.44, 5.187, 6.361], [0.447, 2.175, 8.027], [0.943, 2.064, 6.457], [4.836, 10.209, 7.055], [3.529, 2.448, 12.441], [7.626, 5.65, 11.224], [2.564, 6.942, 18.127], [9.532, 1.672, 15.518], [0.595, 5.426, 23.771], [0.59, 7.867, 23.832], [9.344, 1.479, 23.41], [2.341, 5.475, 21.812], [4.09, 5.424, 23.769], [2.342, 0.227, 21.828], [2.341, 6.721, 23.401], [4.322, 3.152, 18.254], [0.699, 1.578, 19.415], [9.341, 8.2, 22.019], [4.328, 8.231, 16.377], [5.844, 1.479, 23.41], [4.167, -0.909, 20.184], [5.83, 0.439, 19.676], [0.579, 6.799, 19.784], [2.368, 5.593, 19.645], [5.838, 5.479, 21.811], [2.574, -0.807, 18.172], [0.594, 4.062, 22.294], [2.342, 2.945, 22.013], [7.592, 7.868, 23.834], [0.592, 2.624, 23.829], [7.514, -0.922, 20.119], [9.342, 6.723, 23.402], [7.643, 6.9, 19.898], [0.547, 4.311, 20.098], [3.161, 6.004, 15.477], [3.889, 1.58, 19.512], [8.413, 5.768, 15.598], [9.332, 5.721, 19.747], [4.092, 9.314, 22.31], [0.586, -0.875, 20.163], [9.344, 5.475, 21.815], [0.346, 3.25, 18.217], [7.593, 9.315, 22.312], [5.843, 2.95, 22.015], [7.593, 0.182, 23.787], [2.342, 1.477, 23.41], [0.592, 9.314, 22.311], [9.346, 2.945, 22.011], [7.595, 4.061, 22.292], [0.595, 0.18, 23.787], [4.09, 7.866, 23.83], [9.369, 0.458, 19.638], [4.093, 0.18, 23.786], [7.638, 1.588, 20.046], [5.869, 7.051, 18.077], [9.082, 4.301, 18.306], [4.15, 6.847, 20.006], [5.843, 8.204, 22.023], [7.596, 2.624, 23.825], [5.842, 0.231, 21.828], [5.841, 6.722, 23.401], [4.047, 3.212, 16.3], [7.591, 8.358, 18.388], [5.94, 1.829, 18.153], [4.092, 4.061, 22.294], [2.341, 8.2, 22.019], [7.523, 4.328, 20.229], [9.343, 0.226, 21.829], [9.232, 9.598, 18.236], [7.59, 5.427, 23.765], [6.101, 7.744, 14.465], [2.324, 0.36, 19.757], [4.147, 4.327, 20.071], [5.875, -0.88, 18.121], [4.091, 2.622, 23.826], [7.531, 3.003, 18.644], [4.105, 8.26, 18.496], [5.872, 5.745, 19.724], [0.409, 5.028, 16.807], [7.676, 8.72, 16.238], [2.223, 4.069, 15.585], [1.359, 5.935, 13.511], [6.868, 3.046, 14.18], [1.938, 7.805, 14.449], [9.223, 3.189, 14.4], [10.444, 7.389, 15.716], [4.951, 2.943, 12.972], [5.796, -0.872, 15.601], [8.321, 7.597, 14.452], [8.236, 4.434, 12.055], [0.716, 8.305, 18.19], [5.215, 6.305, 15.86], [9.094, 1.834, 17.875], [7.486, 1.408, 15.419], [0.748, 2.316, 16.443], [9.63, 2.852, 12.028], [5.966, 4.386, 18.163], [10.323, 0.659, 13.968]]}, "run_times": ["melt and quench of 2 cells with the learned potential PET-MAD, 64 runs (164 atoms): 2,056 to 6,137 s each on 4 vCPUs (AMD EPYC, Intel Xeon).", "r²SCAN relaxation, 128 runs (164 atoms): 102 to 1,683 s each on 16 vCPUs (AMD EPYC, Intel Xeon).", "HSE06 single point, 4 runs (164 atoms): 392 to 1,036 s each on 16 vCPUs (AMD EPYC, Intel Xeon)."]}